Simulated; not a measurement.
{"formula": "Bi2O3", "space_group": "Pm", "property": "refractive index and optical absorption", "method": {"name": "r²SCAN by independent particles, moved to HSE06's gap, without excitons, local fields, phonons or spin–orbit coupling", "program": "dft", "known_error": "In our tests on 54 crystals with direct gaps over 1.2 eV, it missed the refractive index measured below the gap by 3% on average, while Abbe numbers were about a quarter too high, and absorption near the edge was often only half the measured."}, "notes": ["If p, d or f levels of Bi form a band edge, spin–orbit coupling mixes them, which can brighten a weak or forbidden transition, though not one that parity forbids, and can shrink the spread between polarisations.", "The onsets share the error of HSE06's gap. In our tests on 56 compounds of Tl, Pb or Bi, HSE06 without spin–orbit coupling missed the measured gap by 0.5 eV on average, and was usually too wide.", "Coordinates of k are in the reciprocal axes of the conventional cell.", "The remaining notes are on the crystal's structure and ground state.", "With spin–orbit coupling a gap in r²SCAN is usually too narrow, so it needn't be nearer the real one than the gap without."], "caution": "Some of these results are doubtful; see the notes after them.", "values": {"refractive_index_at_long_wavelengths": 2.38, "electronic_permittivity": 5.65, "refractive_index_at_589_nm": 2.51, "refractive_index_at_589_nm_by_polarisation": {"at 28° from a": 2.37, "along b": 2.56, "at 22° from c": 2.58}, "birefringence_at_long_wavelengths": 0.167, "birefringence_at_589_nm": 0.214, "abbe_number": 14, "onset_of_direct_absorption_at_1_per_μm_eV": 3.27, "onset_above_band_gap_eV": 0.49, "onset_of_direct_absorption_at_10_per_μm_eV": 3.62, "direct_absorption_at_589_nm_per_μm": 0, "efficiency_of_an_ideal_solar_cell_0.5_μm_thick_by_direct_absorption_percent": 2.0}, "measured": ["Measured on Bi2O3 (cubic): refractive index 2.42 (at 589 nm).", "Measured on Bi2O3 (α (bismite), P21/c): refractive index 2.42 (at 589 nm).", "Measured on Bi2O3 (monoclinic, P21/c): refractive index 2.45 (at 589 nm, only one index listed).", "Measured on Bi2O3 (P21/c): refractive index 2.45 (at 589 nm)."], "structure": {"cell": {"a": 4.281, "b": 3.664, "c": 5.568, "beta": 95.67}, "sites": [["Bi", "1a", 0, 0, 0], ["Bi", "1b", 0.4503, 0.5, 0.4603], ["O", "1a", 0.246, 0, 0.6538], ["O", "1a", 0.4627, 0, 0.1867], ["O", "1b", 1.0091, 0.5, 0.2323]], "relaxed_in": "r²SCAN", "starting_structure": "a calculated one from the Alexandria database"}, "ground_state": {"method": "r²SCAN", "program": "dft", "energy_above_hull_meV_per_atom": 111, "magnetic_order": "none"}, "notes_on_the_results": {"notes": ["Every transition is moved up by 0.69 eV, which makes the least direct gap 3.23 eV, as in HSE06. The band gap in HSE06 is 2.78 eV, and without phonons nothing is absorbed between the two.", "The transition across r²SCAN's least direct gap, at the zone-boundary point k = (0, 0.5, 0.5), is weak: its Kane energy 2|p|²/m is 0.41 eV, as a mean over polarisations. The first transition at that point whose mean Kane energy is 1 eV or more lies 2.02 eV higher.", "Some polarisation reaches 1 per μm at 3.23 eV, and at 3.49 eV all of them do, a spread of 0.26 eV. The first polarisation lies along b and the last at 40° from c, 90° apart.", "Up to 10 eV, the mean ε₂, smoothed by 0.1 eV, has peaks of 4.8 at 4.2 eV, 7.6 at 5.6 eV and 7.4 at 6.9 eV.", "Sunlight (AM1.5G) offers 3.3 mA/cm² above the band gap of 2.78 eV, of which a film 500 nm thick on a mirror, with no reflection at its front, absorbs 0.9 by direct transitions. With only the radiative loss of a perfect absorber with that gap, a film's efficiency would be 2.0%. With so indirect a gap a real film also absorbs with a phonon's help, as silicon does, and could be far more efficient.", "Spin–orbit coupling, which is left out, narrows the least direct gap by 0.14 eV, and may move the onsets by as much.", "The remaining notes are on the crystal's structure and ground state.", "The crystal lies 111 meV per atom above another structure of this formula, a measured one (COD 1526458) in space group P2_1/c.", "Without spin–orbit coupling, a wide gap in r²SCAN of an oxide of Bi is typically within about 10% of the measured edge of absorption."]}, "run_times": {"this_property": ["HSE06 single point with band energies (5 atoms, 96 k-points, bands at 6 k-points): 11 s on 16 vCPUs (Intel Xeon).", "r²SCAN single point with independent-particle optics (5 atoms, 200 k-points, 100-point k-mesh for the optics, 43 bands, k·p interpolation between the k-points): 33 s on 4 vCPUs (Intel Xeon).", "r²SCAN single point with independent-particle optics (5 atoms, 200 k-points, 1 k-point for the optics, 10 empty bands): 18 s on 4 vCPUs (Intel Xeon).", "Together these used 6.3 vCPU-minutes."]}}